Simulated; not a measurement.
{"formula": "Co2PdPtGe2", "space_group": "P4mm", "property": "altermagnetism and spin splitting", "method": {"name": "r²SCAN", "program": "dft", "known_error": "Its classing of a given order agreed with a second analysis for all 137 antiferromagnets in our tests, so it is as sure as the calculated order and structure."}, "notes": ["The values leave out spin–orbit coupling.", "The remaining notes are on the crystal's structure and ground state.", "r²SCAN puts the magnetic metals Cr, Fe and Co too low in energy beside many of their compounds, so one that has been made can seem unstable, most of all where that element is among its competing phases.", "r²SCAN can give a metal moments that are too large, or that the real one lacks, and can choose the wrong order."], "caution": "The crystal's structure or ground state is in some doubt; see the notes after the results.", "structure": {"cell": {"a": 3.634, "c": 6.233}, "sites": [["Co", "2c", 0.5, 0, 0], ["Pd", "1a", 0, 0, 0.3578], ["Pt", "1b", 0.5, 0.5, 0.6455], ["Ge", "1a", 0, 0, 0.7499], ["Ge", "1b", 0.5, 0.5, 0.2489]], "relaxed_in": "r²SCAN", "starting_structure": "a calculated one from the Open Quantum Materials Database"}, "values": {"is_altermagnet": false, "largest_spin_moment_within_a_sphere_μB": 1.2}, "ground_state": {"method": "r²SCAN", "program": "dft", "energy_above_hull_meV_per_atom": 115, "magnetic_order": "antiferromagnetic"}, "notes_on_the_results": {"notes": ["In the calculated order, spins are opposed in 1/4 of the Co–Co pairs at 2.57 Å and in half at 3.63 Å. The real crystal's pattern can be another.", "It isn't an altermagnet, since a translation takes one spin's atoms to the other's, which makes the two spins' bands the same at every k-point. None of the orders that were searched is one.", "The remaining notes are on the crystal's structure and ground state.", "In its magnetic order, a distortion strains the crystal by up to 1.4% and shifts atoms by up to 0.06 Å, which is averaged out in the structure that is given."]}}